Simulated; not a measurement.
{"formula": "LaTmS3", "space_group": "P2_1/m", "property": "relaxed structure and formation energy", "method": {"name": "r²SCAN", "program": "our DFT code", "known_error": "On compounds of trivalent lanthanides with 4f in the core in our tests, it missed measured volumes by 1.5% and five formation enthalpies by 0.1 eV per atom on average. Its competing phases and elements may have used any of our builds. Put on one zero, their energies agreed within 0.13 meV per atom in nine of ten, but about one magnetic run in fifty ended in another state."}, "notes": ["A learned potential took the relaxation's first steps, and DFT finished it. No distortion of lower symmetry was looked for, except any that an order of spins or orbitals brings, so the crystal may be unstable against one.", "The hull is built from a list of measured and predicted phases of these elements, in the same method. Most of those were relaxed by a learned potential and then loosely by DFT, which in a few left the potential's cell as it was.", "A label such as La1 counts that element's sites, in the structure's order.", "The formation energy is relative to double hcp La, hcp Tm (taken without spin, though weak 5d moments would lower that metal by about 25 meV per atom in r²SCAN with 4f frozen) and orthorhombic S₈.", "A real form can lie above another if it is made at high pressure or temperature. DFT can also misrank two forms, as r²SCAN puts rutile above anatase, and hcp Co above bcc.", "Tm is calculated as trivalent, with its 4f electrons held in the core, so their moment and levels are left out. Its PAW file is pslibrary's, regenerated with an added f projector that was set by agreement with VASP.", "Holding 4f in the core leaves false steps in formation energy from one lanthanide to the next. The energy above the hull mostly cancels these steps. A frozen 4f shell overstates the lanthanides' contraction. In our r²SCAN tests against measured cells, insulators' volumes were typically 2% too large with Pr or Nd and 1 to 2% too small with Dy to Tm, against 0.5% too large with Y, La or Lu. Tm's empty 4f level may really lie below the conduction band, and narrow the gap."], "structure": {"cell": {"a": 11.059, "b": 3.995, "c": 21.567, "beta": 101.27}, "sites": [["La", "2e", 0.0912, 0.25, 0.3656], ["La", "2e", 0.2, 0.25, 0.0359], ["La", "2e", 0.3098, 0.25, 0.2339], ["La", "2e", 0.699, 0.25, 0.2654], ["Tm", "2e", 0.028, 0.25, 0.8497], ["Tm", "2e", 0.1828, 0.25, 0.5465], ["Tm", "2e", 0.4472, 0.25, 0.9168], ["Tm", "2e", 0.5219, 0.25, 0.5867], ["S", "2e", 0.0349, 0.25, 0.2296], ["S", "2e", 0.1253, 0.25, 0.6618], ["S", "2e", 0.2535, 0.25, 0.8262], ["S", "2e", 0.3659, 0.25, 0.4648], ["S", "2e", 0.4564, 0.25, 0.1342], ["S", "2e", 0.4922, 0.25, 0.7192], ["S", "2e", 0.6414, 0.25, 0.0138], ["S", "2e", 0.6566, 0.25, 0.4022], ["S", "2e", 0.7463, 0.25, 0.6716], ["S", "2e", 0.7954, 0.25, 0.8648], ["S", "2e", 0.9127, 0.25, 0.534], ["S", "2e", 0.9424, 0.25, 0.058]], "relaxed_in": "r²SCAN", "before_relaxation": {"source": "a calculated one from the Materials Project", "space_group": "P2_1/m", "cell": {"a": 11.057, "b": 3.993, "c": 21.558, "beta": 101.31}, "sites": [["La", "2e", 0.0917, 0.25, 0.3655], ["La", "2e", 0.2002, 0.25, 0.0358], ["La", "2e", 0.31, 0.25, 0.2338], ["La", "2e", 0.6991, 0.25, 0.2652], ["Tm", "2e", 0.028, 0.25, 0.8498], ["Tm", "2e", 0.1822, 0.25, 0.5468], ["Tm", "2e", 0.4473, 0.25, 0.9168], ["Tm", "2e", 0.5219, 0.25, 0.5866], ["S", "2e", 0.0352, 0.25, 0.2295], ["S", "2e", 0.125, 0.25, 0.6621], ["S", "2e", 0.2534, 0.25, 0.8263], ["S", "2e", 0.3662, 0.25, 0.4646], ["S", "2e", 0.4563, 0.25, 0.1341], ["S", "2e", 0.4921, 0.25, 0.7195], ["S", "2e", 0.6414, 0.25, 0.0138], ["S", "2e", 0.6571, 0.25, 0.4021], ["S", "2e", 0.7462, 0.25, 0.6718], ["S", "2e", 0.7954, 0.25, 0.8649], ["S", "2e", 0.9125, 0.25, 0.5341], ["S", "2e", 0.9425, 0.25, 0.0577]]}}, "values": {"formation_energy_eV_per_atom": -2.477, "energy_above_hull_meV_per_atom": 6, "band_gap_eV": 1.06, "gap_is_direct": true, "least_direct_gap_eV": 1.06, "density_g_per_cm3": 5.74, "volume_Å3_per_atom": 23.36, "magnetic_order_without_4f_moments": "none", "dimensions_of_bonding": 3, "is_polar": false, "nearest_neighbours_Å": {"Tm–S": 2.6, "La–S": 2.88}, "neighbours": {"La1 and La2": "8 S at 2.88 to 3.36 Å", "La3": "8 S at 2.93 to 3.02 Å", "La4": "8 S (7 at 2.93 to 3.08 and 1 at 3.50 Å) [1 more S at 3.94 Å]", "Tm1 and Tm3": "6 S at 2.60 to 2.79 Å [TmS₆ octahedron, angles 84 to 100°]", "Tm2 and Tm4": "7 S at 2.68 to 2.95 Å", "S1 and S3": "2 Tm at 2.60 to 2.64 Å and 2 La at 2.88 to 3.02 Å", "S2, S6, S9 and S10": "1 Tm at 2.66 to 2.94 Å and 4 La at 2.90 to 3.09 Å", "S4 and S8": "4 Tm at 2.70 to 2.93 Å and 1 La at 3.08 to 3.36 Å", "S5": "2 Tm at 2.61 Å (100° apart) and 3 La (1 at 2.93, 1 at 3.19 and 1 at 3.50 Å)", "S7": "3 Tm (1 at 2.69 and 2 at 2.79 Å) and 2 La at 2.99 Å", "S11": "3 Tm (2 at 2.72 and 1 at 2.95 Å) and 2 La at 2.95 Å", "S12": "2 Tm at 2.79 Å and 3 La (1 at 2.98 and 2 at 3.05 Å)"}, "shortest_distances_of_other_pairs_Å": {"Tm–Tm": 3.68, "La–Tm": 3.83, "La–La": 4.0}, "lowest_mixture_of_other_formulas": [{"formula": "La3TmS6", "space_group": "Pnnm", "share_of_atoms": 0.5, "formation_energy_eV_per_atom": -2.505, "structure_is_by_analogy": true}, {"formula": "LaTm3S6", "space_group": "P2_1/m", "share_of_atoms": 0.5, "formation_energy_eV_per_atom": -2.456, "structure_is_from": "the Materials Project"}], "energy_above_that_mixture_meV_per_atom": 3}, "measured": ["Measured on LaTmS3 (Pnma): band gap 1.6 eV (diffuse reflectance).", "Measured on LaTmS3 (Pnma): volume 23.19 Å³/atom (193 K, diffraction)."], "notes_on_the_results": {"notes": ["Through its 8 S, each La shares faces with 3 to 5 La and 0 to 1 Tm, edges with 0 to 2 La and 4 to 6 Tm, and corners with 3 to 6 La and 2 to 5 Tm. Through its 6 to 7 S, each Tm shares faces with 0 to 1 La and 0 to 1 Tm, edges with 4 to 6 La and 2 to 4 Tm, and corners with 1 to 6 La and 1 to 4 Tm.", "The crystal lies 6 meV per atom above another structure of this formula, a measured one (COD 4001294) in space group Pnma. That structure has a formation energy of −2.484 eV per atom and 23.5 Å³ per atom, and is listed with 60 atoms in its primitive cell. On its own mesh of k-points, that structure's gap is 1.2 eV in r²SCAN.", "The relaxed crystal is itself among the listed phases, one from the Materials Project, and the Materials Project or the COD lists a sample in its space group.", "No moments survive from a start with parallel spins.", "The band gap is direct, at Γ.", "At its size, the gap in r²SCAN is typically 20 to 40% too narrow, by our tests, and can be under half the real one."]}, "run_times": {"relaxation_and_ground_state": ["The learned potential PET-OMat, first guess at the structure, which DFT may not use (40 atoms): 11 s on 4 vCPUs (AMD EPYC).", "Our DFT code, r²SCAN single point, 2 runs (40 atoms): 17 s (12 k-points, spin-polarised) and 30 s (48 k-points) on 16 vCPUs (AMD EPYC).", "Our DFT code, r²SCAN relaxation (40 atoms, 24 k-points, 6 steps): 28 s on 16 vCPUs (AMD EPYC).", "Our DFT code, r²SCAN single point with band energies, 2 runs (40 atoms, 10 k-points): 15 s (bands at 5 k-points) and 32 s (bands at 37 k-points) on 16 vCPUs (AMD EPYC).", "Together these used 33 vCPU-minutes."]}}